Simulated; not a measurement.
{"series": "O between two crystals of Si-terminated NiSi2(111)", "what_changes": "its amount", "about": "These values are gathered from the members' own records, and the series may have further members that aren't given here. A pair of members is compared in the methods that have both. The methods disagree on it if two put it in opposite orders, each by more than any stated margin, and it's otherwise too close to tell if one is within that margin. Signs are counted likewise. A percentage is null where the mean size is within the margin. Agreement between methods doesn't show that they're right.", "quantities": [{"quantity": "the specific resistance at 300 K, in fΩ m²", "methods_and_checks": ["Landauer transmission at zero bias between perfect leads, by plane-wave DFT, with every method on one structure. The value is 1/G − (1/G₁ + 1/G₂)/2, where G₁ and G₂ are the ballistic conductances of the two leads alone. A join with foreign atoms is in the lowest form that was found with the conductors' faces free to rearrange, and not as a process would leave it. Leads of one conductor are aligned or twinned, so their clean join has no ordinary grain boundary and little or no resistance, whereas two conductors' has its own. Its values can differ twofold between nearly tied forms, or between repeats. This method missed its lab check. On sharp joins of 27 pairs of elemental metals, the main method differed from the resistances measured in cold, mostly sputtered multilayers by a factor of 1.8 on average, with 16 too high, and several off by over threefold. A magnet counted by a quarter of the sum of its two spins' resistances. Without the 4 pairs that mix most in those samples the mean factor was 1.6. Where two pairs' measurements differ by over 75%, it ordered them rightly 83% of the time. Through a layer of h-BN it was many orders of magnitude under the one measurement, whose transferred sheet may not have been in clean contact. We found no usable measurement for a conducting liner, a residue or a compound's join."], "members": [{"member": "about 3 O atoms per nm²", "note": "It has 3.2 per nm². From the bottom up, the repeat's layers of atoms around the O are 5 Si / 5 Ni / 5 Si / 2 O + 2 Si + 1 Ni / 5 Si / 5 Ni / 5 Si, with 0.7, 0.8, 1.6, 1.6, 0.8 and 0.7 Å between their mean heights. The plane there that the fewest bonds between the leads' atoms cross has 63% as many as in the lower crystal, counting a bond as fading from 2.4 to 2.68 Å. Other forms, in r²SCAN: 5.63 (0.13 J/m² higher) and 4.82 (0.14 J/m² higher).", "r²SCAN": 6.35, "PBEsol": 5.31, "LAK": 6.98}, {"member": "about 7.5 O atoms per nm²", "note": "It has 8.0 per nm². From the bottom up, the repeat's layers of atoms around the O are 5 Si / 5 Ni / 5 Si / 5 O / 5 Si / 5 Ni / 5 Si, with 0.5, 0.9, 1.6, 1.6, 0.9 and 0.5 Å between their mean heights. One plane there is crossed by no bond of under 2.68 Å between the leads' atoms. Other forms, in r²SCAN: 9.74 (0.01 J/m² higher).", "r²SCAN": 17.7, "PBEsol": 16.0, "LAK": 18.8}, {"member": "about 15 O atoms per nm²", "note": "It has 14.3 per nm². From the bottom up, the repeat's layers of atoms around the O are 5 Si / 5 Ni / 5 Si + 1 Ni (over 0.6 Å) / 3 O + 1 Ni + 1 Si / 5 Si + 4 O (over 0.9 Å) / 2 O + 1 Ni / 5 Si / 5 Ni + 5 Si (over 0.8 Å), with 0.7, 1.0, 1.5, 1.3, 1.0, 1.6 and 1.1 Å between their mean heights. The plane there that the fewest bonds between the leads' atoms cross has 30% as many as in the lower crystal, counting a bond as fading from 2.4 to 2.68 Å. Other forms, in r²SCAN: 61.7 (0.01 J/m² higher) and 13 (0.02 J/m² higher).", "r²SCAN": 8.89, "PBEsol": 7.38, "LAK": 9.62}], "agreement": {"margin": 0.02, "all methods": {"on_each_member's_sign": {"agree": 3, "disagree": 0}, "on_each_pair's_order": {"agree": 3, "disagree": 0}}, "PBEsol against r²SCAN": {"on_each_member's_sign": {"agree": 3, "disagree": 0}, "on_each_pair's_order": {"agree": 3, "disagree": 0}, "mean_difference": -1.42, "mean_absolute_difference_as_percent_of_the_mean_size": 12.9, "mean_absolute_difference_in_changes_between_members_as_percent_of_their_mean_size": 5.8}, "LAK against r²SCAN": {"on_each_member's_sign": {"agree": 3, "disagree": 0}, "on_each_pair's_order": {"agree": 3, "disagree": 0}, "mean_difference": 0.82, "mean_absolute_difference_as_percent_of_the_mean_size": 7.5, "mean_absolute_difference_in_changes_between_members_as_percent_of_their_mean_size": 4.1}}}, {"quantity": "the least work of separation that was found, with the foreign atoms free to take either face, in J/m²", "methods_and_checks": ["Plane-wave DFT, at 0 K, with the other methods as single points. A join with foreign atoms is in the lowest form that was found with the conductors' faces free to rearrange, and not as a process would leave it. Leads of one conductor are aligned or twinned, so their clean join has no ordinary grain boundary and little or no resistance, whereas two conductors' has its own. Its values can differ twofold between nearly tied forms, or between repeats. The work of separation is the least that was found for a cut at the join, with the foreign atoms free to take any place on either face, so a fast crack may need more. The leads' atoms only relax after each such move, though that can rebuild a face. None comes from or goes to the bulk on parting, so the faces keep any vacancies of the join. Works of adhesion missed our lab check, on 12 similar pairs, nearly all with Cu. Clean cells at 0 K differed from the measurements, most of which were made hot, by 99% of their size on average (10 too high)."], "members": [{"member": "about 3 O atoms per nm²", "note": "It has 3.2 per nm². From the bottom up, the repeat's layers of atoms around the O are 5 Si / 5 Ni / 5 Si / 2 O + 2 Si + 1 Ni / 5 Si / 5 Ni / 5 Si, with 0.7, 0.8, 1.6, 1.6, 0.8 and 0.7 Å between their mean heights. The plane there that the fewest bonds between the leads' atoms cross has 63% as many as in the lower crystal, counting a bond as fading from 2.4 to 2.68 Å. On parting, 1 Ni of the leads moved by over 1 Å (up to 1.6), and the work includes whatever that rebuilding gains.", "r²SCAN": 1.73, "PBEsol": 1.8, "RPBE": 1.25}, {"member": "about 7.5 O atoms per nm²", "note": "It has 8.0 per nm². From the bottom up, the repeat's layers of atoms around the O are 5 Si / 5 Ni / 5 Si / 5 O / 5 Si / 5 Ni / 5 Si, with 0.5, 0.9, 1.6, 1.6, 0.9 and 0.5 Å between their mean heights. One plane there is crossed by no bond of under 2.68 Å between the leads' atoms. On parting, 2 Si of the leads moved by over 1 Å (up to 2.7), and the work includes whatever that rebuilding gains.", "r²SCAN": 1.47, "PBEsol": 1.41, "RPBE": 1.04}, {"member": "about 15 O atoms per nm²", "note": "It has 14.3 per nm². From the bottom up, the repeat's layers of atoms around the O are 5 Si / 5 Ni / 5 Si + 1 Ni (over 0.6 Å) / 3 O + 1 Ni + 1 Si / 5 Si + 4 O (over 0.9 Å) / 2 O + 1 Ni / 5 Si / 5 Ni + 5 Si (over 0.8 Å), with 0.7, 1.0, 1.5, 1.3, 1.0, 1.6 and 1.1 Å between their mean heights. The plane there that the fewest bonds between the leads' atoms cross has 30% as many as in the lower crystal, counting a bond as fading from 2.4 to 2.68 Å. On parting, 3 Si + 2 Ni of the leads moved by over 1 Å (up to 3.1), and the work includes whatever that rebuilding gains.", "r²SCAN": 0.81, "PBEsol": 0.84, "RPBE": 0.32}], "agreement": {"margin": 0.05, "all methods": {"on_each_member's_sign": {"agree": 3, "disagree": 0}, "on_each_pair's_order": {"agree": 3, "disagree": 0}}, "PBEsol against r²SCAN": {"on_each_member's_sign": {"agree": 3, "disagree": 0}, "on_each_pair's_order": {"agree": 3, "disagree": 0}, "mean_difference": 0.0133, "mean_absolute_difference_as_percent_of_the_mean_size": 4.0, "mean_absolute_difference_in_changes_between_members_as_percent_of_their_mean_size": 14.1}, "RPBE against r²SCAN": {"on_each_member's_sign": {"agree": 3, "disagree": 0}, "on_each_pair's_order": {"agree": 3, "disagree": 0}, "mean_difference": -0.467, "mean_absolute_difference_as_percent_of_the_mean_size": 34.9, "mean_absolute_difference_in_changes_between_members_as_percent_of_their_mean_size": 6.5}}}]}